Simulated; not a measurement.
{"formula": "Cs2OsO2F4", "space_group": "I4/mmm", "property": "band gap", "method": {"name": "HSE06, without phonons or spin–orbit coupling, but for the values that name the coupling", "program": "dft", "known_error": "In our tests on 13 compounds of Ru, Rh or Os without moments, to which it gave under 2.3 eV, HSE06's gap was always wider than the measured one, by 0.35 eV on average."}, "notes": ["If this gap lies between the filled and the empty d levels of Os, excitations within that shell can absorb light far below it.", "The change that spin–orbit coupling makes to the gap is from HSE06 made self-consistent with it.", "Coordinates of k are in the reciprocal axes of the conventional cell."], "caution": "The crystal's structure or ground state is in some doubt; see the notes after the results.", "values": {"band_gap_eV": 3.16, "gap_type": "direct", "valence_top_at": "zone-boundary point k = (0.5, 0.5, 0)", "conduction_bottom_at": "zone-boundary point k = (0.5, 0.5, 0)", "least_direct_gap_eV": 3.16, "band_gap_with_spin_orbit_eV": 3.12, "gap_type_with_spin_orbit": "indirect, but nearly direct", "least_direct_gap_with_spin_orbit_eV": 3.13}, "structure": {"cell": {"a": 6.551, "c": 8.749}, "sites": [["Cs", "4d", 0, 0.5, 0.25], ["Os", "2a", 0, 0, 0], ["O", "4e", 0, 0, 0.1986], ["F", "8h", 0.2137, 0.2137, 0]], "relaxed_in": "r²SCAN", "starting_structure": "a calculated one, made by putting other elements into a structure from the Materials Project or the Crystallography Open Database and relaxing it with the learned potential PET-OMat"}, "ground_state": {"method": "r²SCAN", "program": "dft", "energy_above_hull_meV_per_atom": 9, "band_gap_eV": 1.62, "band_gap_with_spin_orbit_eV": 1.59, "magnetic_order": "none"}, "notes_on_the_results": {"notes": ["The remaining notes are on the crystal's structure and ground state.", "The crystal lies 9 meV per atom above another structure of this formula, one from Alexandria in space group C2/m."]}, "run_times": {"this_property": ["HSE06 single point with band energies, 2 runs (9 atoms): 7 s (3×3×3 k-mesh, bands at 1 k-point) and 13 s (75 k-points, bands at 4 k-points) on 16 vCPUs (AMD EPYC).", "HSE06+SOC single point with band energies (9 atoms, 3×3×3 k-mesh, bands at 1 k-point): 34 s on 16 vCPUs (AMD EPYC).", "Together these used 14 vCPU-minutes."]}}